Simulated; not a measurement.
{"formula": "Sr6ScAl(BO3)6", "space_group": "R-3", "property": "point defect", "of": {"defect": "Be on B's site"}, "method": {"name": "DD-RSH-CAM supercell at one k-point, with the atoms held where r²SCAN left them after a search in PBEsol, and corrected for its size", "program": "VASP 6.6.1, with our DFT code for the band gap and the permittivities, and pydefect 0.10.1 for the correction", "known_error": "Four deep acceptors' levels were 0.4 to 1.2 eV deeper than measured."}, "notes": ["Charges from +1 to −1 were calculated, in a supercell of 128 atoms whose images lie 12.0 Å apart. There, at one mean-value k-point, away from Γ, VASP relaxed nine defect structures with PBEsol, and then, with r²SCAN, the best at each charge that the defect held. A relaxation stops, often at its first step in the second functional, once it is predicted to gain under 4 meV more in the first or 8 meV in the second, and that gain is counted. One that runs out of steps may have up to 50 meV left. The size correction (after Kumagai and Oba) uses a static permittivity of 9.9 to 10.5 by axis.", "This Be has no valence electron left to give once the defect's charge is −1, so at +1 the further holes are on the host's atoms. Only the nearest neighbours are listed, so longer bonds may be left out.", "In our tests on nine oxides of Zn, Cd or main-group metals, DD-RSH-CAM's gap was always wider than the measured one, by 0.7 eV on average. So this gap may be too wide, and levels may lie nearer one edge or both than is given.", "The remaining notes are on the crystal's structure and ground state.", "The gap in r²SCAN is typically 20 to 30% too narrow, by our tests."], "caution": "Some of these results are doubtful; see the notes after them.", "structure": {"cell": {"a": 12.04, "c": 9.002}, "sites": [["Sr", "18f", 0.0401, 0.4727, 0.305], ["Sc", "3a", 0, 0, 0], ["Al", "3b", 0, 0, 0.5], ["B", "18f", 0.056, 0.1864, 0.2388], ["O", "18f", 0.0108, 0.2643, 0.1914], ["O", "18f", 0.0279, 0.8754, 0.1428], ["O", "18f", 0.0439, 0.1501, 0.3862]], "relaxed_in": "r²SCAN", "starting_structure": "a calculated one from the Materials Cloud three-dimensional crystals database, as copied in the data set Massive Atomic Diversity"}, "values": {"host_band_gap_eV": 9.05, "stable_charges": [1, -1], "further_charges_may_be_stable": true, "transition_levels": [{"charges": "+1/-1", "above_valence_band_eV": 2.83, "below_conduction_band_eV": 6.21}]}, "ground_state": {"method": "r²SCAN", "program": "our DFT code", "energy_above_hull_meV_per_atom": 0, "magnetic_order": "none"}, "notes_on_the_results": {"notes": ["VASP then ran DD-RSH-CAM on three of the defect's structures and on the perfect cell, with the atoms held. Those are the states that were stable in r²SCAN or might become so, and the hybrid hasn't tested any other charge. The valence-band top is the perfect cell's highest level, moved by r²SCAN's step from its k-point to the true top, and the gap of 9.0 eV is DD-RSH-CAM's by our DFT code. DD-RSH-CAM's share of exact exchange falls from 100% at short range to 32% at long range, which is the inverse of the crystal's electronic permittivity, and is half way between at 0.3 Å.", "As the Fermi level rises through the gap, the defect's charge goes from +1 to −1. (+1/−1) lies 2.83 eV above the valence-band top and 6.21 eV below the conduction-band bottom. It takes more than one electron at once, but there the charge 0 lies 0.01 eV higher, so near that a negative U isn't shown.", "Counting from the valence-band top, the study from r²SCAN's energies, in HSE06's gap of 6.9 eV, has (+1/0) at 1.25 eV; (0/−1) at 1.35 eV. That puts (+1/0) 5.64 eV and (0/−1) 5.54 eV below HSE06's conduction-band bottom.", "At a charge of −1, it has 3 O at 1.52 to 1.56 Å, where B had 3 O at 1.38 Å. At a charge of +1, it has 4 O at 1.51 to 1.66 Å, where B had 3 O at 1.38 Å, and lies 0.7 Å off the site, and two O have formed a bond of 1.55 Å.", "At a charge of 0, DD-RSH-CAM leaves a force of 1.8 eV/Å, net of any in the perfect cell, on an atom of a localised state that misses being stable by 0.01 eV, so that state might gain up to some tenths of an eV by relaxing."]}, "run_times": {"this_property": ["Our DFT code, r²SCAN DFPT permittivity and Born charges with their ground state (32 atoms, 3×3×3 k-mesh, further k-points of its own for the field's response): 11 s on 16 vCPUs (AMD EPYC).", "Our DFT code, RPA@r²SCAN dielectric matrix at one q-point with its ground state (32 atoms, 1 k-point, 1,571 empty bands, 150 eV screening cutoff): 31 s on 16 vCPUs (AMD EPYC).", "Our DFT code, DD-RSH-CAM single point (32 atoms, 3×3×3 k-mesh): 84 s on 16 vCPUs (AMD EPYC).", "Our DFT code, DD-RSH-CAM's screened stand-in single point with band energies (32 atoms, 3×3×3 k-mesh, bands at 4 k-points): 3.0 min on 16 vCPUs (AMD EPYC).", "Our DFT code, r²SCAN single point (32 atoms, 3×3×3 k-mesh): 7 s on 4 vCPUs (Intel Xeon 6975P-C).", "Our DFT code, HSE06 single point with band energies (32 atoms, 3×3×3 k-mesh, bands at 4 k-points): 2.0 min on 16 vCPUs (AMD EPYC).", "Our DFT code, r²SCAN single point with band energies (32 atoms, 4×4×4 k-mesh, bands at 4 k-points): 4 s on 16 vCPUs (AMD EPYC).", "Our DFT code, r²SCAN DFPT Γ-point phonons, permittivity and Born charges with their ground state (32 atoms, 3×3×3 k-mesh, further k-points of its own for the field's response): 55 s on 16 vCPUs (AMD EPYC).", "pydefect, finite-size charge corrections, 10 runs: 2 to 3 s each on 4 vCPUs (AMD EPYC), summing to 28 s.", "Its runs, timed or not, include those on the perfect crystal, and the semilocal search for the defect's structures."]}}